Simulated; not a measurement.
{"formula": "Mn3Ge", "space_group": "Cmcm", "property": "relaxed structure and ground state", "method": {"name": "B3LYP", "program": "dft", "in_general": "The crystal is relaxed with density functional theory in a plane-wave PAW code, using B3LYP, a hybrid functional that was fitted to molecules, with a fifth of exact exchange, with spin. DFT starts from a learned potential's guess (PET-MAD or PET-OMat) where that lies near the starting structure, and from the starting structure too where the guess goes far. A few collinear magnetic orders are tried wherever a moment survives, and the relaxation keeps the starting symmetry unless such an order lowers it. All this is at 0 K, for perfectly ordered crystals, without zero-point energy, spin–orbit coupling, a Hubbard U or long-range dispersion forces. Here r²SCAN relaxes each crystal first and searches its magnetic orders. B3LYP then relaxes it again on a coarser k-mesh, and its energy is corrected to the usual mesh by the change that r²SCAN shows between the two. In HSE06, where we tested it, that leaves an error of about 2 meV per atom in an insulator, and up to 20 in a metal. Where both functionals give a crystal no moments and a gap of over 0.15 eV, and r²SCAN shows that the coarser mesh displaces its structure, that is corrected in the same way.", "caveats": ["In a magnetic alloy or element, B3LYP has several states of the d orbitals, and one of lower symmetry may lie below this one. In our tests in HSE06 one did in four of eight such metals, by 0.04 to 0.21 eV per atom. Opposed spins can themselves lower the symmetry and reach such a state, so the difference between the two orders may be off by as much.", "Real crystals have a little extra Mn on the Ge sites. This is the ideal Mn₃Ge."]}, "notes": ["In a magnetic alloy or element, B3LYP has several states of the d orbitals, and one of lower symmetry may lie below this one. In our tests in HSE06 one did in four of eight such metals, by 0.04 to 0.21 eV per atom. Opposed spins can themselves lower the symmetry and reach such a state, so the difference between the two orders may be off by as much.", "B3LYP began from r²SCAN's result, and ran on a coarser k-mesh. Its energy is corrected to the usual mesh by the change that r²SCAN shows between the two, which in a metal leaves it uncertain by 5 to 20 meV per atom."], "structure": {"cell": {"a": 5.82, "b": 9.954, "c": 4.542}, "sites": [["Mn", "4c", 0, 0.1554, 0.25], ["Mn", "8g", 0.2495, 0.4077, 0.25], ["Ge", "4c", 0, 0.6658, 0.25]], "relaxed_in": "B3LYP", "starting_structure": "a calculated one from the Materials Project", "before_relaxation": {"space_group": "P6_3/mmc", "cell": {"a": 5.178, "c": 4.178}, "sites": [["Mn", "6h", 0.8387, 0.6774, 0.25], ["Ge", "2c", "1/3", "2/3", 0.25]]}}, "values": {"volume_Å3_per_atom": 16.44, "density_g_per_cm3": 5.99, "formation_energy_eV_per_atom": -0.018, "band_gap_eV": 0.0, "magnetic_order": "ferrimagnetic", "net_spin_moment_μB_per_formula_unit": 4.14, "largest_atomic_spin_moment_μB": 4.14}, "notes_on_the_results": {"notes": ["Relaxed Mn₃Ge: space group Cmcm, 8 atoms in the primitive cell, 16.44 Å³ per atom, 5.99 g/cm³", "The crystal began in space group P6_3/mmc with 8 atoms in the primitive cell, and lost some of that symmetry.", "Neighbours: Mn1 has 8 Mn (4 at 2.77, 2 at 2.86 and 2 at 2.90 Å) and 4 Ge (2 at 2.89 and 2 at 2.91 Å) [anticuboctahedron]. Mn2 has 8 Mn at 2.77 to 2.92 Å and 4 Ge (2 at 2.79, 1 at 2.81 and 1 at 2.95 Å) [anticuboctahedron]. Ge has 12 Mn at 2.79 to 2.95 Å [anticuboctahedron].", "Formation energy: −0.018 eV per atom, from antiferromagnetic δ-Mn (space group Im-3m, not its usual form) and Ge (space group Fd-3m).", "Magnetism: ferrimagnetic, with a net moment of 4.14 μB per formula unit (μ₀M = 0.734 T). Spins are opposed in all of the Mn1–Mn2 pairs at 2.77 Å and in all at 2.86 Å. The moments within atomic spheres, whose radii are about 0.4 of each atom's shortest bond and so grow with it, are Mn2 4.13, Mn1 −4.14, Ge −0.05 μB. r²SCAN searched the magnetic orders from 14 collinear starts, and its best with opposed spins was then relaxed in B3LYP, as were parallel spins. In B3LYP it lies 63 meV per Mn below them, give or take 27 on these k-meshes. In r²SCAN itself, the best order with opposed spins lies 88 meV per Mn below parallel spins.", "r²SCAN had relaxed the crystal to 13.66 Å³ per atom.", "Band gap (B3LYP): none, so it is a metal."], "on_the_method": {"caveats": ["Its ground state is ferrimagnetic by opposed spins, unequal in size or number, on sites that are all alike in the starting structure."]}}, "run_times": {"this_calculation": ["r²SCAN single point, 14 runs (8 atoms, spin-polarised): from 28 s (150 k-points) to 1.9 min (392 k-points, light settings) on 4 vCPUs, summing to 16 min.", "r²SCAN single point, 10 runs (spin-polarised): from 13 s (16 atoms, 192 k-points, light settings) to 41 s (16 atoms, 550 k-points) on 16 vCPUs, summing to 4.0 min.", "r²SCAN relaxation, 4 runs (spin-polarised): from 29 s (8 atoms, 441 k-points, 5 steps) to 2.3 min (16 atoms, 180 k-points, 9 steps) on 16 vCPUs, summing to 5.8 min.", "B3LYP single point, 4 runs (8 atoms, 150 k-points, spin-polarised): 3.1 to 7.8 min each on 16 vCPUs (Intel Xeon), summing to 22 min.", "B3LYP relaxation, 3 runs (8 atoms, spin-polarised): from 6.9 min (90 k-points, 3 steps) to 20 min (150 k-points, 8 steps) on 16 vCPUs, summing to 36 min.", "Together these used 19 vCPU-hours."]}}